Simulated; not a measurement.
{"film": "CuAl2", "face": "θ-CuAl₂(001)", "precursor": "Cu(hfac)(vtms)", "co_reactants": ["AlH3(N(CH3)3)"], "abbreviations": {"vtms": "vinyltrimethylsilane, SiC5H12", "Hhfac": "hexafluoroacetylacetone (enol), C5H2O2F6", "hfac": "hexafluoroacetylacetonate, C5HO2F6"}, "about": "A calculated cycle of thermal atomic layer deposition (ALD), in growth on one face of the film itself, so it says nothing of nucleation on another material. Its values are calculated, and use a measurement only where they say so. The precursor and the process may never have been tried, and volatility wasn't calculated. * marks an adsorbed species, (g) a gas and (s) a solid. Formulas show which atoms are joined, and no multiple bonds.", "caveat": "In rev-vdW-DF2's tests of this slab with Cl, CO and an adatom, a finer k-mesh than the energies' moved an energy of adsorption by up to 0.07 eV (5.8%), a wider cell (where the site was the same) by 0.02 eV (1.8%), and more held layers by 0.10 eV (8.0%), where the percentages are of those energies' mean size. The film is taken to be this form of the crystal, though it may grow in another, or be amorphous.", "series": ["Thermal ALD on θ-CuAl₂(001) with AlH3(N(CH3)3), in which the metal's precursor changes", "Thermal ALD on θ-CuAl₂(001) from Cu(hfac)(vtms), in which the co-reactant changes", "Thermal ALD from Cu(hfac)(vtms) and AlH3(N(CH3)3), in which the film or its face changes"], "conditions": "Cu(hfac)(vtms) at 10 Pa for 2 s, then AlH3(N(CH3)3) at 100 Pa for 10 s, each followed by 5 s in vacuum.", "method": {"slab": "The slab was cut from the crystal at rev-vdW-DF2's lattice (a = 6.044, c = 4.870 Å), and is 7.1 Å thick, with its lowest 55% of atoms held and Al outermost. In rev-vdW-DF2 it had the lowest surface energy of 29 endings of 9 low-index faces that aren't polar, each in its smallest cell, at chemical potentials midway between those of the film's equilibria with its two neighbouring solids.", "dft": "Plane-wave PAW DFT in our DFT code. Each adsorbed fragment and each step was calculated alone on a slab about 11 to 14 Å wide. Learned potentials proposed poses and paths, and rev-vdW-DF2 gave the structures and the adsorbates' harmonic vibrations. r²SCAN+rVV10, optB88-vdW and RPBE are single points on those. optB88-vdW is close kin to rev-vdW-DF2, so their agreement shows little. RPBE has no dispersion, and can leave a molecule unbound on those structures, which acts as a false barrier to its landing, so its kinetics means little for bulky precursors.", "network": "The steps were listed by rule: the loss of each ligand, the scissions of small fragments, chosen transfers of H and of ligands, and the ways to volatile products. A step outside that list may be faster. A metal complex or silane that any of our cycles doses is taken only in the pose in which it lands, even where a step makes it on the face. Some have a form that is lower by 0.2 to about 2 eV, so such a step can be far too slow. A larger ligand breaks down only by the one or two routes that a rough search with the learned potential PET-MAD found easiest, and takes H in one order. That choice matters: for one Ru precursor, adding other cycles' carbon fragments cut the growth 7 to 600 times, and the precursor's own deposition thousands of times. The co-reactant by itself runs on all this cycle's steps, which depend on the precursor's ligands, so its own deposit, and whether growth counts as self-limited, can differ greatly between cycles on one face.", "rates": "Harmonic transition-state theory, on the adsorbates' own modes less a saddle's lowest, with those under 50 cm⁻¹ raised to that, and ideal gases with their full entropy. There's no tunnelling, and equivalent paths count once. Diffusion and a molecule's landing in its adsorbed state are assumed to have no barrier. An atom joins or leaves a solid, with no barrier, as a bare adatom. On a flat face a lone one usually lies well above the solid, so the last ligand may leave more easily at a real step or island. A metal atom can also do so with one of the face's O, as at a kink, and in a further run with one halogen. Either can give etching, which may or may not be real. Where DFT's layers of a compound film's own elements, or of Al or Zn, gather into islands, atoms also pass straight between those and the solids, which can speed etching as well as growth, though a step's values are a lone adatom's. Other atoms first have to leave theirs.", "simulation": "Our own mean-field rate equations, with 15 sites a nm² and nothing fitted to measurements, ran from the clean face for up to 100 cycles. Residues can go on building up for thousands, so even a growth that isn't marked as still changing may later fall, or stop. By-products never return, one with a metal, Si or B but no C or H leaves no faster than its vapour pressure in that functional allows (where it isn't also a reactant, and the calculated solids and 100 Pa of O2 can make it up; RPBE's is often many powers of ten above the others', and can give false etching), and the face keeps its structure. In a cycle, residues stay on top and block the face, and a solid that their chemical potentials favour is only noted. The precursor was also run by itself, on the steps that all its cycles on this face share, and once more with its metal's carbides, nitrides, oxides and phosphides free to grow and one atomic layer of the film within reach. Any carbon of its own can also become graphite, with no barrier, in a third such run, and in no other. In those three its own O, and its N except on a nitride, are crowded as its other fragments are. No other solid has a surface of its own, so the model can miss the growth of an oxide that ends a real window. The cycles ended sooner only where they repeated exactly, or were very slow to integrate. Any others are marked as still changing if their deposit varied by over 5% plus 0.005 atoms a nm² in the last 30, unless they swing. A swing's mean can depend on the time steps. The metal and each calculated compound of the film's two elements can grow, with no barrier to nucleation or to mixing, though a bare metal atom reaches a compound only through its pure solid, and one atomic layer of the earlier film can react in each cycle, or in the whole of a reactant's run by itself. Many windows rest on that depth. Bare foreign adatoms that are under 1e-20 a site name no solid, unless the face also holds islands of them, or bare carbon chains.", "crowding": "A fragment's binding weakens as in DFT's layers of it, or of one with the same two or more atoms other than H, and steeply beyond the densest, which a small cell can make too sharp for a large ligand. Any other, and NH3, is raised by the layer's spreading pressure times its van der Waals footprint, and if it's volatile by at most its binding. Any attraction in DFT's layers is left out, unless single atoms gather into islands. A gas with a calculated vapour pressure counts as volatile above 1e-4 Pa, a sharp switch that can itself start or stop the growth. Only this cycle's own layers lend their curves, so another cycle on this face may crowd the same fragment differently. A molecule that may lie on top of the layer takes almost no room, so one that evaporates slowly can pile up past a layer. A metal complex's saddle is raised as its reactants are, and any other by the mean of its two sides. There are no hydrogen bonds between unlike species, so NH3 and H2O are hindered too much. In 5678 of our rev-vdW-DF2 calculations of a fragment or a saddle in a layer of another, made after this rule was chosen, the mean rise was 0.52 eV, and 0.80 eV by this rule, whose mean error was 0.50 eV (77% of the rises' mean size). 40% of those layers were of O, CO, Cl or F, and 75% on pure metals. A full layer can jam, since a step's products need their whole size in it, which can give a false lack of growth. Growth can be very sensitive to those sizes: making one residue 7% smaller cut one cycle's a hundredfold, and giving fragments that differ only in H their own sizes, in place of one, moved some onsets by over 200 K, in several functionals alike. The model also assumes that H crowds only H, that bare metal atoms crowd only each other, that a co-reactant's own O, N, halogen, Si, B, Al or Zn species crowd only each other (but for O beside a halide or oxide precursor), and that all the rest crowd each other. In DFT's layers those groups do crowd each other. The assumption stands in for a real layer's defects and for reactions on top of it, so the groups' amounts can add up to more than a real face holds. One further run has a single group. Where a layer was calculated in two cells, and its lone fragment binds more strongly in the wider one than in the narrower, that gain is left out, as is any smaller repulsion. Once off its Al, the alane's amine is crowded with the precursor's residues, on its own layer's curve, but is raised by at most its binding."}, "checks_against_measurements": ["This model missed our pass mark against published processes (70% of each outcome right, and temperatures within 50 K, better than guessing their median and 75% in order). So did an earlier version, whose cases guided its changes. It ran at its own doses, on flat faces, and is fitted to no case, but wasn't built blind to any. Growth counted, self-limited or not, at any temperature that the paper tried, unless one foreign solid stayed favoured. The figures are rev-vdW-DF2's. Its new cases are too few for a pass. Of 6 processes that grew the metal, it grew it in 3, but all of those are just old cases with one more dose. In 6 that grew an oxide or a nitride, it grew no metal, but nothing else either. For 7 precursors, its temperatures of decomposition were a mean 219 K from the published ones (42% of the absolute temperature; +162 K with its sign), or 120 K (23%; +40 K) if their carbon can become graphite, against 85 K for guessing their median. Many of the published ones are only upper bounds, and one is disputed. On the old cases, which are no test of the changes, it grew the metal in 19 of the 24 that did (RPBE in 4, and rev-vdW-DF2 in 2 if every adsorbate crowds every other), and wrongly in 3 of the 11 that didn't. It was off by 78 K (16%; +58 K) in 18 lowest reported temperatures of growth, against 47 K for guessing, and by 267 K (50%; +255 K) in 8 of decomposition, or 126 K (24%; +37 K) with graphite, against 86 K. Temperatures outside 50 to 650 °C count as those ends, and without graphite 9 of the 15 precursors didn't decompose below 650 °C. Most of the processes that grew the metal burn the ligands of Ru, Rh or Ir, and none confirms the model's growth from a chloride, or of a silicide or an aluminide.", "Against the tabulated enthalpies of 26 whole reactions of 12 precursors (halides, carbonyls and RuO₄), for each molecule of precursor, the mean absolute error was 1.57 eV (47% of the mean size) in rev-vdW-DF2, 1.59 (47%) in r²SCAN+rVV10, 1.94 (57%) in optB88-vdW and 1.76 (52%) in RPBE. Every one was too far uphill in every method, so the methods' spread doesn't show this error. VASP repeated three of them in all but RPBE, and was a further 0.05 to 0.36 eV uphill (2% to 13% of the error). In rev-vdW-DF2, 93 differences between them of over 0.3 eV (5.1 on average) were 15% off, and 95% had the right sign. So rev-vdW-DF2 missed our pass mark (0.5 eV and 15%). For 3 that burn two precursors' ligands, the mean absolute error was 5.53 eV (8.9% of the mean size) in rev-vdW-DF2, 4.46 (7.1%) in r²SCAN+rVV10, 5.67 (9.1%) in optB88-vdW and 4.88 (7.8%) in RPBE. So rev-vdW-DF2 missed our pass mark (the same).", "Against 15 barriers of small molecules on Ru, Rh, Ir and NiAl, derived from measurements (three are those of functionals that match molecular beams, one of them RPBE), the mean absolute error was 0.41 eV (46% of the mean size) in rev-vdW-DF2, 0.50 (55%) in r²SCAN+rVV10, 0.35 (39%) in optB88-vdW and 0.16 (18%) in RPBE. On average rev-vdW-DF2 put the 7 from the gas 0.56 eV (77%) too low, the 5 splittings on the surface 0.29 eV (31%) too low and the 3 recombinations 0.28 eV (22%) too high. In rev-vdW-DF2, 29 differences between them of over 0.2 eV (0.87 on average) were 58% off, and 86% had the right sign. So rev-vdW-DF2 missed our pass mark (0.2 eV and 25%, with differences under 50% off and 85% right in sign). RPBE met it. Trends between faces are barely tested. No measured case had a halogen, a precursor or a large ligand, or was on Mo or a silicide.", "Against 9 binding energies of H, O and small molecules on Ru, Rh and Ir, derived from measurements, the mean absolute error was 0.33 eV (29% of the mean size) in rev-vdW-DF2, 0.49 (43%) in r²SCAN+rVV10, 0.33 (29%) in optB88-vdW and 0.29 (25%) in RPBE. In rev-vdW-DF2, all of them were too strong. RPBE's error is mostly that of NH₃ and two alkanes, which it binds too weakly or not at all. In rev-vdW-DF2, 7 differences between them of over 0.2 eV (0.61 on average) were 25% off, and 100% had the right sign. So rev-vdW-DF2 missed our pass mark (0.2 eV and 25%, with differences under 50% off and 85% right in sign). Trends between faces are barely tested. No measured case had a halogen, a precursor or a large ligand, or was on Mo or a compound."], "this_network": {"fragments": 116, "steps": {"with a saddle": 166, "with an estimated top": 3, "dropped, since a fragment of theirs falls apart by itself": 2}, "layers": 23}, "how_steps_are_given": "Each functional's list is the reaction energy and the barrier (electronic, in eV), and log10 of the rate constant per second at 200, 300 and 400 °C. All are for the bare face, and count from reactants that lie apart, so crowding changes them. A rate is the constant times each reactant's coverage, and a landing's is for one site at its dose's pressure. The bonds and the prefactor are rev-vdW-DF2's, and the prefactor goes with the electronic barrier at 300 °C. The lists of fastest steps rank only scissions, chosen transfers and desorption, and not additions or most other reverse steps, which may be faster.", "cycle": {"simulation": "rev-vdW-DF2's at 225 °C", "outcome": "the cycles deposit an excess of the co-reactant's metal, off the film's composition, with solid Al2O3 favoured; the co-reactant by itself, from the clean face, goes on depositing its own metal", "its last cycle's balance for each Cu atom, to two figures, without traces but with side reactions, which an endless supply of gas can make huge": "Cu(hfac)(vtms)(g) + 4.9e+06 AlH3(N(CH3)3)(g) → 0.065 Cu2Al3(s) + 0.83 CuAl2(s) + 0.041 CuAl(s) + 4.9e+06 Al(s) + AlH2(hfac)(g) + 2.6 AlH3(g) + vtms(g) + 4.9e+06 N(CH3)3(g) + 7.3e+06 H2(g)", "route": "One closed route along that cycle's net flows, for one unit of CuAl2. Others run beside it, so its net reaction needn't be the balance.", "net": {"reaction": "Cu(hfac)(vtms)(g) + 3 AlH3(N(CH3)3)(g) → CuAl2(s) + AlH2(hfac)(g) + vtms(g) + 3 N(CH3)3(g) + 7/2 H2(g)", "electronic energy, and free energy at 200, 300 and 400 °C with each gas at 1 bar, in eV": {"rev-vdW-DF2": [-1.43, -4.45, -5.03, -5.61], "r²SCAN+rVV10": [-1.35, -4.36, -4.94, -5.53], "optB88-vdW": [-0.98, -4.0, -4.58, -5.16], "RPBE": [-2.03, -5.04, -5.62, -6.2]}, "agreement": "The functionals agree on the sign at 300 °C, where they differ by up to 1.04 eV, or 21% of its mean size.", "by_other_methods": {"about": "Enthalpy at 298 K, partly from measurement. The gases and the solid's free atoms are in each method, in Gaussians, with rev-vdW-DF2's vibrations. The atoms condense by their elements' measured enthalpies of sublimation (CRC Handbook, 2000), and a compound forms from its elements in rev-vdW-DF2. It has no spin–orbit coupling, whose lowering of a heavy atom would put deposition further downhill. No rate or simulation uses it. Against the tabulated enthalpies of 12 reductions of gaseous halides and oxides by H₂, the mean absolute error was 0.46 eV (20% of the mean size) in ωB97M-V, 0.55 (23%) in ωB97M(2) and 0.35 (15%) in CCSD(T). So ωB97M-V missed our pass mark (0.5 eV and 15%). On the 26 reactions by which the slabs' methods were checked, the mean absolute error was 0.72 eV (21% of the mean size) in ωB97M-V, 0.85 (25%) in ωB97M(2) and 0.32 (9.4%) in CCSD(T). On the 3 that burn ligands, the mean absolute error was 1.68 eV (2.7% of the mean size) in ωB97M-V, 1.68 (2.7%) in ωB97M(2) and 0.32 (2.1%) in CCSD(T) (on the 1 that gave a value). No scored case had Rh or Ir.", "enthalpy_at_25_°C_eV": {"CCSD(T)": -0.87, "ωB97M-V": -1.19, "ωB97M(2)": -0.76}}}, "doses": [{"dose": "Cu(hfac)(vtms)", "sum": "Al(s) + Cu(hfac)(vtms)(g) + 2 Al* → CuAl2(s) + Al(hfac)* + vtms(g)", "steps": [{"step": "Cu(hfac)(vtms)(g) → Cu(hfac)(vtms)*", "rev-vdW-DF2": [-3.35, 0.0, 3.6, 3.6, 3.5], "r²SCAN+rVV10": [-3.55, 0.0, 3.6, 3.6, 3.5], "optB88-vdW": [-3.68, 0.0, 3.6, 3.6, 3.5], "RPBE": [-1.24, 0.0, 3.6, 3.6, 3.5]}, {"step": "Cu(hfac)(vtms)* → Cu(vtms)* + hfac*, with no saddle by assumption", "note": "Many starts of Cu(hfac)(vtms)* fell apart as they relaxed on the learned potential PET-MAD, so the simulation lets it split and rejoin with no saddle, beside any path that has one. DFT didn't test that.", "reaction_energy_eV": {"rev-vdW-DF2": -1.07, "r²SCAN+rVV10": -1.0, "optB88-vdW": -1.06, "RPBE": -1.0}}, {"step": "Cu(vtms)* → Cu* + vtms*", "rev-vdW-DF2": [-0.2, 0.31, 8.6, 9.1, 9.5], "r²SCAN+rVV10": [-0.37, 0.39, 7.8, 8.5, 8.9], "optB88-vdW": [-0.3, 0.18, 10.0, 10.3, 10.5], "RPBE": [-0.02, 0.56, 6.0, 6.9, 7.6], "bonds_at_the_saddle": "Cu–C 2.76 Å", "log10_prefactor": 11.9}, {"step": "vtms* → vtms(g)", "rev-vdW-DF2": [1.48, 1.48, 2.8, 5.5, 7.3], "r²SCAN+rVV10": [1.71, 1.71, 0.4, 3.5, 5.6], "optB88-vdW": [1.58, 1.58, 1.7, 4.6, 6.5], "RPBE": [0.54, 0.54, 12.9, 13.1, 13.1], "log10_prefactor": 18.5}, {"step": "Al(s) → Al*", "reaction_energy_eV": {"rev-vdW-DF2": 0.06, "r²SCAN+rVV10": 0.16, "optB88-vdW": 0.0, "RPBE": 0.04}}, {"step": "Al* + hfac* → Al(hfac)*", "rev-vdW-DF2": [0.67, 0.75, 4.9, 6.4, 7.5], "r²SCAN+rVV10": [0.45, 0.75, 4.9, 6.4, 7.5], "optB88-vdW": [0.78, 0.83, 4.1, 5.7, 6.9], "RPBE": [0.7, 0.77, 4.8, 6.3, 7.3], "bonds_at_the_saddle": "Al–O 2.70 Å", "log10_prefactor": 13.0}, {"step": "Cu* → Cu(s)", "reaction_energy_eV": {"rev-vdW-DF2": -0.4, "r²SCAN+rVV10": -0.4, "optB88-vdW": -0.36, "RPBE": -0.32}}, {"step": "1/2 Cu(s) + Al* → 1/2 CuAl2(s)", "times": "2", "reaction_energy_eV": {"rev-vdW-DF2": -0.31, "r²SCAN+rVV10": -0.4, "optB88-vdW": -0.26, "RPBE": -0.27}}]}, {"dose": "AlH3(N(CH3)3)", "sum": "Al(hfac)* + 3 AlH3(N(CH3)3)(g) → Al(s) + AlH2(hfac)(g) + 2 Al* + 3 N(CH3)3(g) + 7/2 H2(g)", "steps": [{"step": "AlH3(N(CH3)3)(g) → AlH3(N(CH3)3)*", "times": "3", "rev-vdW-DF2": [-1.75, 0.0, 4.9, 4.9, 4.9], "r²SCAN+rVV10": [-2.0, 0.0, 4.9, 4.9, 4.9], "optB88-vdW": [-1.72, 0.0, 4.9, 4.9, 4.9], "RPBE": [-1.04, 0.0, 4.9, 4.9, 4.9]}, {"step": "AlH3(N(CH3)3)* → AlH2(N(CH3)3)* + H*", "times": "3", "rev-vdW-DF2": [0.32, 0.65, 6.9, 8.1, 8.9], "r²SCAN+rVV10": [0.43, 0.64, 7.0, 8.2, 9.0], "optB88-vdW": [0.31, 0.69, 6.5, 7.8, 8.6], "RPBE": [0.25, 0.66, 6.9, 8.0, 8.9], "bonds_at_the_saddle": "Al–H 2.58 Å", "log10_prefactor": 13.8}, {"step": "AlH2(N(CH3)3)* → AlH(N(CH3)3)* + H*", "times": "3", "rev-vdW-DF2": [0.53, 7.8, 8.8, 9.5], "r²SCAN+rVV10": [0.39, 0.51, 8.1, 9.0, 9.7], "optB88-vdW": [0.25, 0.44, 8.8, 9.6, 10.2], "RPBE": [0.19, 0.53, 7.9, 8.8, 9.5], "bonds_at_the_saddle": "Al–H 4.13 Å", "log10_prefactor": 13.5}, {"step": "AlH(N(CH3)3)* → Al(N(CH3)3)* + H*", "times": "3", "rev-vdW-DF2": [0.16, 0.38, 8.9, 9.6, 10.1], "r²SCAN+rVV10": [0.27, 0.51, 7.5, 8.4, 9.1], "optB88-vdW": [0.13, 0.26, 10.2, 10.7, 11.0], "RPBE": [0.04, 0.39, 8.8, 9.5, 10.0], "bonds_at_the_saddle": "Al–H 2.49 Å", "log10_prefactor": 12.9}, {"step": "Al(hfac)* + H* → AlH(hfac)*", "rev-vdW-DF2": [-0.73, 9.5, 10.0, 10.4], "r²SCAN+rVV10": [-0.74, 0.43, 7.9, 8.7, 9.3], "optB88-vdW": [-0.78, 0.25, 9.8, 10.3, 10.7], "RPBE": [-0.79, 0.02, 12.3, 12.3, 12.4], "bonds_at_the_saddle": "Al–H 3.30 Å", "log10_prefactor": 12.5}, {"step": "AlH(hfac)* + H* → AlH2(hfac)*", "rev-vdW-DF2": [0.0, 0.55, 7.3, 8.3, 9.0], "r²SCAN+rVV10": [-0.11, 0.23, 10.7, 11.1, 11.4], "optB88-vdW": [-0.01, 0.65, 6.2, 7.4, 8.2], "RPBE": [0.12, 0.7, 5.7, 7.0, 7.9], "bonds_at_the_saddle": "Al–H 2.95 Å", "log10_prefactor": 13.1}, {"step": "AlH2(hfac)* → AlH2(hfac)(g)", "rev-vdW-DF2": [2.73, 2.73, -9.4, -4.4, -0.9], "r²SCAN+rVV10": [3.02, 3.02, -12.5, -7.0, -3.1], "optB88-vdW": [2.96, 2.96, -11.8, -6.4, -2.6], "RPBE": [1.09, 1.09, 8.1, 10.0, 11.4], "log10_prefactor": 19.6}, {"step": "Al(N(CH3)3)* → Al* + N(CH3)3*", "times": "3", "rev-vdW-DF2": [-0.18, 0.43, 9.2, 9.9, 10.4], "r²SCAN+rVV10": [-0.17, 0.54, 8.0, 8.9, 9.6], "optB88-vdW": [-0.19, 0.41, 9.4, 10.1, 10.5], "RPBE": [0.09, 0.45, 8.9, 9.7, 10.2], "bonds_at_the_saddle": "Al–N 3.31 Å", "log10_prefactor": 13.7}, {"step": "N(CH3)3* → N(CH3)3(g)", "times": "3", "rev-vdW-DF2": [0.98, 0.98, 7.3, 8.9, 10.0], "r²SCAN+rVV10": [1.06, 1.06, 6.4, 8.1, 9.3], "optB88-vdW": [1.04, 1.04, 6.6, 8.3, 9.5], "RPBE": [0.21, 0.21, 13.0, 13.1, 13.1], "log10_prefactor": 17.5}, {"step": "2 H* → H2*", "times": "7/2", "rev-vdW-DF2": [0.13, 0.76, 5.3, 6.6, 7.6], "r²SCAN+rVV10": [0.1, 0.66, 6.5, 7.6, 8.4], "optB88-vdW": [0.22, 0.9, 3.9, 5.5, 6.6], "RPBE": [0.07, 0.81, 4.8, 6.2, 7.2], "bonds_at_the_saddle": "H–H 1.10 Å", "log10_prefactor": 13.3}, {"step": "H2* → H2(g)", "times": "7/2", "rev-vdW-DF2": [0.05, 0.05, 11.3, 11.2, 11.2], "r²SCAN+rVV10": [0.05, 0.05, 11.3, 11.3, 11.2], "optB88-vdW": [0.06, 0.06, 11.2, 11.1, 11.1], "RPBE": [-0.01, 0.0, 12.0, 11.8, 11.6], "log10_prefactor": 11.7}, {"step": "Al* → Al(s)", "reaction_energy_eV": {"rev-vdW-DF2": -0.06, "r²SCAN+rVV10": -0.16, "optB88-vdW": 0.0, "RPBE": -0.04}}]}]}, "competing_reactions": {"fastest_steps_of_each_reactant_and_ligand": {"Cu(hfac)(vtms)*": [{"step": "Cu(hfac)(vtms)* → Cu(vtms)* + hfac*, with no saddle by assumption", "values": "as above"}, {"step": "Cu(hfac)(vtms)* → Cu(vtms)* + hfac*", "rev-vdW-DF2": [-1.07, 0.12, 11.5, 11.7, 11.9], "r²SCAN+rVV10": [-1.0, 0.23, 10.3, 10.7, 11.1], "optB88-vdW": [-1.06, 0.09, 11.9, 12.0, 12.2], "RPBE": [-1.0, 0.09, 11.9, 12.0, 12.1], "bonds_at_the_saddle": "Cu–O 2.53 Å", "log10_prefactor": 12.8}, {"step": "Cu(hfac)(vtms)* + H* → Cu(vtms)* + Hhfac*", "note": "Its top isn't a converged saddle, but is held where a learned potential's was.", "rev-vdW-DF2": [-0.47, 0.81, 4.8, 6.2, 7.2], "r²SCAN+rVV10": [-0.58, 0.81, 4.8, 6.2, 7.2], "optB88-vdW": [-0.3, 0.98, 3.0, 4.8, 6.0], "RPBE": [-0.43, 0.98, 3.0, 4.8, 6.0], "log10_prefactor": 13.3}, {"step": "Cu(hfac)(vtms)* → Cu(hfac)(vtms)(g)", "rev-vdW-DF2": [3.35, 3.35, -16.0, -9.8, -5.5], "r²SCAN+rVV10": [3.55, 3.55, -18.1, -11.6, -7.0], "optB88-vdW": [3.68, 3.68, -19.5, -12.7, -8.0], "RPBE": [1.24, 1.24, 6.6, 8.8, 10.3], "log10_prefactor": 19.7}], "AlH3(N(CH3)3)*": [{"step": "AlH3(N(CH3)3)* → AlH2(N(CH3)3)* + H*", "values": "as above"}, {"step": "AlH3(N(CH3)3)* → AlH3* + N(CH3)3*", "rev-vdW-DF2": [0.2, 0.82, 5.8, 7.2, 8.1], "r²SCAN+rVV10": [0.29, 0.97, 4.1, 5.8, 7.0], "optB88-vdW": [0.2, 0.81, 5.8, 7.2, 8.2], "RPBE": [0.35, 0.73, 6.7, 7.9, 8.8], "bonds_at_the_saddle": "Al–N 3.39 Å", "log10_prefactor": 14.3}, {"step": "AlH3(N(CH3)3)* → AlH3(N(CH3)3)(g)", "rev-vdW-DF2": [1.75, 1.75, -0.1, 3.0, 5.1], "r²SCAN+rVV10": [2.0, 2.0, -2.8, 0.8, 3.3], "optB88-vdW": [1.72, 1.72, 0.2, 3.2, 5.3], "RPBE": [1.04, 1.04, 7.4, 9.2, 10.4], "log10_prefactor": 18.4}], "vtms*": [{"step": "vtms* → vtms(g)", "values": "as above"}, {"step": "vtms* → Si(CH3)3* + CH2CH*", "rev-vdW-DF2": [-0.05, 1.16, 0.1, 2.2, 3.7], "r²SCAN+rVV10": [0.11, 1.3, -1.4, 1.0, 2.7], "optB88-vdW": [-0.07, 1.2, -0.3, 1.9, 3.4], "RPBE": [-0.09, 1.34, -1.7, 0.7, 2.4], "bonds_at_the_saddle": "C–Si 2.60 Å", "log10_prefactor": 12.5}, {"step": "vtms* → Si(CH3)2(CHCH2)* + CH3*", "rev-vdW-DF2": [0.14, 1.68, -4.9, -1.9, 0.3], "r²SCAN+rVV10": [0.3, 1.94, -7.7, -4.2, -1.7], "optB88-vdW": [0.1, 1.69, -5.1, -2.0, 0.2], "RPBE": [0.2, 1.74, -5.6, -2.4, -0.2], "bonds_at_the_saddle": "Si–C 2.76 Å", "log10_prefactor": 12.9}], "hfac*": [{"step": "hfac* → CF3CCHC(CF3)O* + O*", "rev-vdW-DF2": [-1.23, 0.22, 10.9, 11.3, 11.6], "r²SCAN+rVV10": [-1.44, 0.23, 10.7, 11.1, 11.5], "optB88-vdW": [-1.3, 0.18, 11.3, 11.6, 11.9], "RPBE": [-1.35, 0.21, 11.0, 11.4, 11.6], "bonds_at_the_saddle": "C–O 1.89 Å", "log10_prefactor": 13.2}, {"step": "hfac* → CF2C(O)CHC(CF3)O* + F*", "rev-vdW-DF2": [-1.74, 0.4, 9.0, 9.8, 10.4], "r²SCAN+rVV10": [-1.78, 10.4, 10.9, 11.3], "optB88-vdW": [-1.8, 0.46, 8.4, 9.3, 10.0], "RPBE": [-1.77, 0.38, 9.3, 10.0, 10.6], "bonds_at_the_saddle": "C–F 1.66 Å", "log10_prefactor": 13.3}, {"step": "hfac* → CF3C(O)CC(CF3)O* + H*", "rev-vdW-DF2": [0.95, 2.13, -8.1, -4.3, -1.7], "r²SCAN+rVV10": [0.96, 2.1, -7.8, -4.1, -1.5], "optB88-vdW": [0.93, 2.2, -8.9, -5.0, -2.3], "RPBE": [0.8, 2.04, -7.2, -3.6, -1.1], "bonds_at_the_saddle": "C–H 1.75 Å", "log10_prefactor": 14.4}], "N(CH3)3*": [{"step": "N(CH3)3* → N(CH3)3(g)", "values": "as above"}, {"step": "N(CH3)3* → CH3N(CH2)CH3* + H*", "rev-vdW-DF2": [0.21, 1.46, -1.1, 1.3, 3.0], "r²SCAN+rVV10": [0.3, 1.49, -1.4, 1.0, 2.8], "optB88-vdW": [0.12, 1.51, -1.7, 0.8, 2.6], "RPBE": [1.57, -2.3, 0.3, 2.1], "bonds_at_the_saddle": "C–H 1.51 Å", "log10_prefactor": 14.1}]}, "the_precursor_alone": {"about": "One dose and purge of the precursor on the clean face at 400 °C, in rev-vdW-DF2's simulation.", "gases_given_off_less_taken_up_per_nm2": {"Cu(hfac)(vtms)(g)": -1.3, "vtms(g)": 1.3, "H2(g)": 0.068, "C2H2(g)": 0.0089}, "left_on_each_nm2": {"F*": 7.2, "Al*": 3.2, "O*": 2.4, "CCCHCC*": 1.0, "CCCCC*": 0.16, "Al(hfac)*": 0.077}, "one_of_its_routes": "CuAl2(s) + Cu(hfac)(vtms)(g) → 2 CuAl(s) + vtms(g) + CCCHCC* + 6 F* + 2 O*", "steps": [{"step": "Cu(hfac)(vtms)(g) → Cu(hfac)(vtms)*", "values": "as above"}, {"step": "Cu(hfac)(vtms)* → Cu(vtms)* + hfac*, with no saddle by assumption", "values": "as above"}, {"step": "hfac* → CF3CCHC(CF3)O* + O*", "values": "as above"}, {"step": "CF3CCHC(CF3)O* → CF3CCHC(CF2)O* + F*", "rev-vdW-DF2": [-1.98, 0.35, 9.9, 10.5, 10.9], "r²SCAN+rVV10": [-1.88, 0.46, 8.7, 9.5, 10.1], "optB88-vdW": [-2.04, 0.4, 9.4, 10.1, 10.6], "RPBE": [-1.84, 0.37, 9.7, 10.3, 10.8], "bonds_at_the_saddle": "C–F 1.59 Å", "log10_prefactor": 13.6}, {"step": "CF3CCHC(CF2)O* → CF2CCHC(CF2)O* + F*", "rev-vdW-DF2": [-1.28, 0.3, 9.0, 9.6, 10.0], "r²SCAN+rVV10": [-1.03, 0.32, 8.8, 9.4, 9.9], "optB88-vdW": [-1.44, 9.3, 9.8, 10.2], "RPBE": [-1.37, 0.33, 8.8, 9.4, 9.8], "bonds_at_the_saddle": "C–F 1.58 Å", "log10_prefactor": 12.3}, {"step": "CF2CCHC(CF2)O* → CFCCHC(CF2)O* + F*", "rev-vdW-DF2": [-1.93, 0.13, 11.1, 11.4, 11.5], "r²SCAN+rVV10": [-2.09, 0.16, 10.9, 11.1, 11.3], "optB88-vdW": [-2.04, 0.12, 11.2, 11.4, 11.6], "RPBE": [-1.94, 0.17, 10.7, 11.0, 11.3], "bonds_at_the_saddle": "C–F 1.56 Å", "log10_prefactor": 12.5}, {"step": "Cu(vtms)* → Cu* + vtms*", "values": "as above"}, {"step": "CFCCHC(CF2)O* → CF2CCHCCF* + O*", "rev-vdW-DF2": [-1.12, 1.16, 2.0, 4.1, 5.6], "r²SCAN+rVV10": [-1.19, 1.08, 2.9, 4.8, 6.2], "optB88-vdW": [-1.22, 1.09, 2.9, 4.8, 6.2], "RPBE": [-1.14, 1.11, 2.6, 4.6, 6.0], "bonds_at_the_saddle": "O–C 1.96 Å", "log10_prefactor": 14.4}, {"step": "vtms* → vtms(g)", "values": "as above"}, {"step": "CF2CCHCCF* → CCCHCCF2* + F*", "rev-vdW-DF2": [-1.98, 0.06, 11.7, 11.8, 11.9], "r²SCAN+rVV10": [-2.16, 0.0, 12.8, 12.7, 12.6], "optB88-vdW": [-2.02, 0.09, 11.4, 11.6, 11.7], "RPBE": [-1.79, 0.21, 10.1, 10.5, 10.7], "bonds_at_the_saddle": "F–C 1.41 Å", "log10_prefactor": 12.4}, {"step": "CCCHCCF2* → CCCHCCF* + F*", "rev-vdW-DF2": [-1.9, 0.27, 10.0, 10.5, 10.8], "r²SCAN+rVV10": [-1.97, 0.33, 9.4, 10.0, 10.4], "optB88-vdW": [-2.08, 0.25, 10.3, 10.7, 11.0], "RPBE": [-2.2, 0.32, 9.6, 10.1, 10.5], "bonds_at_the_saddle": "C–F 1.62 Å", "log10_prefactor": 12.9}, {"step": "CCCHCCF* → CCCHCC* + F*", "rev-vdW-DF2": [-1.38, 0.4, 9.0, 9.6, 10.1], "r²SCAN+rVV10": [-1.46, 0.5, 8.0, 8.8, 9.4], "optB88-vdW": [-1.45, 0.41, 8.8, 9.6, 10.1], "RPBE": [-1.42, 0.46, 8.3, 9.1, 9.7], "bonds_at_the_saddle": "C–F 1.57 Å", "log10_prefactor": 13.2}, {"step": "Cu* → Cu(s)", "values": "as above"}, {"step": "CuAl2(s) → CuAl(s) + Al*", "reaction_energy_eV": {"rev-vdW-DF2": 0.12, "r²SCAN+rVV10": 0.16, "optB88-vdW": 0.06, "RPBE": 0.08}}, {"step": "Cu(s) + Al* → CuAl(s)", "reaction_energy_eV": {"rev-vdW-DF2": -0.51, "r²SCAN+rVV10": -0.64, "optB88-vdW": -0.46, "RPBE": -0.46}}]}, "by_thermodynamics": {"about": "Each reactant's most favourable overall reaction by itself or with the film, whatever its rate, among the calculated solids and this network's gases, by rev-vdW-DF2's free energy at 300 °C.", "Cu(hfac)(vtms)": {"reaction": "49/3 CuAl2(s) + Cu(hfac)(vtms)(g) → 2/3 Al2O3(s) + 3 Al4C3(s) + 2 AlF3(s) + 52/3 CuAl(s) + SiC(s) + 13/2 H2(g)", "electronic energy, and free energy at 200, 300 and 400 °C with each gas at 1 bar, in eV": {"rev-vdW-DF2": [-26.06, -28.66, -28.89, -29.12], "r²SCAN+rVV10": [-29.19, -31.79, -32.02, -32.25], "optB88-vdW": [-29.01, -31.61, -31.84, -32.07], "RPBE": [-19.35, -21.95, -22.18, -22.41]}, "agreement": "The functionals agree on the sign at 300 °C, where they differ by up to 9.84 eV, or 34% of its mean size."}, "AlH3(N(CH3)3)": {"reaction": "4 CuAl2(s) + AlH3(N(CH3)3)(g) → Al4C3(s) + 4 CuAl(s) + AlN(s) + 6 H2(g)", "electronic energy, and free energy at 200, 300 and 400 °C with each gas at 1 bar, in eV": {"rev-vdW-DF2": [-2.93, -6.32, -6.81, -7.31], "r²SCAN+rVV10": [-3.4, -6.79, -7.28, -7.78], "optB88-vdW": [-3.58, -6.97, -7.46, -7.96], "RPBE": [-1.53, -4.92, -5.4, -5.91]}, "agreement": "The functionals agree on the sign at 300 °C, where they differ by up to 2.06 eV, or 31% of its mean size."}}, "decomposition_in_the_gas": {"method": "Single points in Gaussian bases in our DFT code, on PBE0-D3(BJ) structures, for the single steps that a search with the learned potential OrbMol-v2 found likeliest. Saddles have transition-state theory's rates, and bonds that break without one a ceiling, from rejoining at every collision. The rates are for 10 Pa of the vapour in 100 Pa of N2, and are forward ones alone, so less is lost where the products rejoin. Surfaces, chains and routes of several steps aren't counted, and can be far faster. Against 5 measured rates of silanes' and aluminium alkyls' eliminations at high pressure, the rates were off by a mean factor of 18.1 in ωB97M-V, 19.8 in PBE0-D3(BJ) and 86.0 in r²SCAN-D4. As free-energy barriers, in ωB97M-V, 8 differences between them of over 0.2 eV (0.68 on average) were 29% off, and 100% had the right sign. So ωB97M-V missed our pass mark (tenfold, with differences under 50% off and 85% right in sign). No transition metal's rate was checked, nor the slowing at low pressure. These rates aren't in the simulation.", "Cu(hfac)(vtms)": {"fastest_at_400_°C": "Cu(hfac)(vtms) → Cu(hfac) + vtms", "log10 of a ceiling on the calculated channels' forward rate per second at 200, 300 and 400 °C": {"ωB97M-V": [1.1, 4.4, 6.4], "PBE0-D3(BJ)": [-0.4, 3.1, 5.6], "r²SCAN-D4": [-4.1, 0.1, 3.0], "ωB97M(2)": [-2.0, 1.8, 4.5], "CCSD(T)": [-1.2, 2.4, 5.0]}}, "AlH3(N(CH3)3)": {"fastest_at_400_°C": "AlH3(N(CH3)3) → AlH3 + N(CH3)3", "log10 of a ceiling on the calculated channels' forward rate per second at 200, 300 and 400 °C": {"ωB97M-V": [2.3, 4.2, 5.3], "PBE0-D3(BJ)": [2.3, 4.2, 5.3], "r²SCAN-D4": [2.0, 4.1, 5.2], "ωB97M(2)": [2.2, 4.2, 5.3], "CCSD(T)": [2.1, 4.1, 5.3]}}}}, "simulated_growth": {"about": "Simulated every 25 °C. Growth is the metal's atoms a nm² in the last cycle, and counts from 0.15. It's unlimited, as in chemical vapour deposition, if it's over 30 or if a dose of the precursor by itself still deposits over a quarter as much after 200 to 1,900 s of it, on the shared steps, which lack any traps or routes that this cycle's add. That deposit may then still be changing, by tenfold or more. What one reactant deposits otherwise is named at about that share, and etching is a net loss of the metal. Such rates assume an endless supply of gas. Self-limited growth needn't be saturated, since the cycle may clear the residues that stop a reactant by itself. A window is where growth is self-limited, the metal's share of the deposit is within 9 at.% of the film's, the precursor doesn't go on depositing with its residues, and no foreign solid is named. One is named only if it's favoured at the end of every dose (in unlimited growth, of the precursor's), among the elements and the incomplete set of compounds, nearly all binary, that were calculated. The face also has to hold over one atom a nm² of each of its foreign elements, even if only in whole ligands, so a solid may be favoured within a window too. Of several, the one that gains most for each of its atoms is named, though another may be more stable. All four functionals put every checked deposition from a halide, a carbonyl or RuO4 too far uphill, by about half of its enthalpy's mean size, so a lack of growth, or etching, may be false even where they agree.", "doubt": "The precursor's carbon has no sink in the model's main runs, so any that stays shuts the face, and limits the growth by assumption. A lack of deposition by the precursor alone, or a window's upper end, is therefore no sign that it's stable. In the other limit, if its carbon can also become graphite with no barrier, which may be too easy, the precursor alone still stops up to 650 °C in rev-vdW-DF2. Other residues, or fragments that don't reach bare C, can still shut the face, so that is no sign of stability either. No calculated solid limits how fast AlH3 can leave, so that volatility is assumed. Near or below the simulated amounts of F* and O*, DFT's layers rebuild the face or react, so their saturation is unsure, and a real face may go on reacting.", "rev-vdW-DF2": {"outcomes": {"50 to 75 °C": "the cycles deposit an excess of the co-reactant's metal, with solid Al2O3 favoured; the co-reactant by itself, from the clean face, goes on depositing its own metal", "100 °C": "the cycles deposit an excess of the co-reactant's metal, with solid C favoured; the co-reactant by itself, from the clean face, goes on depositing its own metal", "125 to 200 °C": "the cycles deposit an excess of the co-reactant's metal, with solid Al2O3 favoured; the co-reactant by itself, from the clean face, goes on depositing its own metal", "225 to 300 °C": "the cycles deposit an excess of the co-reactant's metal, off the film's composition, with solid Al2O3 favoured; the co-reactant by itself, from the clean face, goes on depositing its own metal", "325 to 650 °C": "the cycles deposit an excess of the co-reactant's metal, with solid Al2O3 favoured; the co-reactant by itself, from the clean face, goes on depositing its own metal"}, "°C": [100, 150, 200, 250, 300, 350, 400], "Cu in a cycle": [0, 0, 0.13, 0.87, 0.007, 0], "Al in a cycle": [5200, 110000, 1200000, 3900000, 7400000, 9600000, 10000000], "Cu from the precursor alone, with no sink for its carbon": [0, 0, 0, 0, 0, 0, 0], "Cu from the precursor alone, if its residues can form solids, and its carbon graphite, with no barrier": [0, 0, 0, 0, 0, 0, 0], "atoms from AlH3(N(CH3)3) alone, in one dose after a long exposure of the clean face": [120000, 1500000, 7900000, 12000000, 12000000, 11000000, 11000000], "still_changing_in_the_last_cycle": "125 and 350 °C", "C left in broken ligands by its first dose": [7.3, 7.3, 5.8, 5.8, 6.0, 6.4, 5.9]}, "r²SCAN+rVV10": {"outcomes": {"50 to 275 °C": "the cycles deposit an excess of the co-reactant's metal, with solid Al2O3 favoured; the co-reactant by itself, from the clean face, goes on depositing its own metal", "300 to 350 °C": "the cycles deposit an excess of the co-reactant's metal, off the film's composition, with solid Al2O3 favoured; the co-reactant by itself, from the clean face, goes on depositing its own metal", "375 to 650 °C": "the cycles deposit an excess of the co-reactant's metal, with solid Al2O3 favoured; the co-reactant by itself, from the clean face, goes on depositing its own metal"}, "°C": [100, 150, 200, 250, 300, 350, 400], "Cu in a cycle": [0, 0, 0, 0.037, 0.86, 0.02], "Al in a cycle": [200, 6600, 100000, 930000, 5500000, 9800000, 10000000], "Cu from the precursor alone, with no sink for its carbon": [0, 0, 0, 0, 0, 0, 0], "Cu from the precursor alone, if its residues can form solids, and its carbon graphite, with no barrier": [0, 0, 0, 0, 0, 0, 0], "atoms from AlH3(N(CH3)3) alone, in one dose after a long exposure of the clean face": [12000000, 11], "still_changing_in_the_last_cycle": "125, 275 and 400 °C", "C left in broken ligands by its first dose": [7.5, 5.8, 5.8, 5.9, 6.2, 6.1, 6.0]}, "optB88-vdW": {"outcomes": {"50 to 650 °C": "the cycles deposit an excess of the co-reactant's metal, with solid Al2O3 favoured; the co-reactant by itself, from the clean face, goes on depositing its own metal"}, "°C": [100, 150, 200, 250, 300, 350, 400], "Cu in a cycle": [0.0067, 0, 0.0072, 0.073, 0.044, 0.021, 0.0064], "Al in a cycle": [630, 20000, 160000, 530000, 1400000, 3200000, 5200000], "Cu from the precursor alone, with no sink for its carbon": [0, 0, 0, 0, 0, 0, 0], "Cu from the precursor alone, if its residues can form solids, and its carbon graphite, with no barrier": [0, 0, 0, 0, 0, 0, 0], "atoms from AlH3(N(CH3)3) alone, in one dose after a long exposure of the clean face": [26000, 280000, 1300000, 4300000, 9500000, 24, 14], "still_changing_in_the_last_cycle": "100 and 375 to 400 °C", "C left in broken ligands by its first dose": [7.3, 5.8, 5.8, 5.9, 6.3, 6.1, 5.9]}, "RPBE": {"outcomes": {"50 to 125 °C": "the cycles deposit an excess of the co-reactant's metal, with solid C favoured; the co-reactant by itself, from the clean face, goes on depositing its own metal", "150 to 650 °C": "the cycles deposit an excess of the co-reactant's metal, with solid Al2O3 favoured; the co-reactant by itself, from the clean face, goes on depositing its own metal"}, "°C": [100, 150, 200, 250, 300, 350, 400], "Cu in a cycle": [0, 0, 0, 0.0076, 0, 0, 0], "Al in a cycle": [16000, 130000, 420000, 810000, 910000, 700000, 500000], "Cu from the precursor alone, with no sink for its carbon": [0, 0, 0, 0, 0, 0, 0], "Cu from the precursor alone, if its residues can form solids, and its carbon graphite, with no barrier": [0, 0, 0, 0, 0, 0, 0], "atoms from AlH3(N(CH3)3) alone, in one dose after a long exposure of the clean face": [16000, 130000, 420000, 810000, 910000, 700000, 500000], "still_changing_in_the_last_cycle": "275 °C", "C left in broken ligands by its first dose": [7.0, 5.7, 5.7, 5.5, 5.5, 5.5, 5.4]}, "rev-vdW-DF2, if every adsorbate crowds every other": {"50 to 75 °C": "no growth of CuAl2, with solid Al2O3 favoured; the co-reactant by itself, from the clean face, goes on depositing its own metal", "100 to 375 °C": "no growth of CuAl2, with solid C favoured; the co-reactant by itself, from the clean face, goes on depositing its own metal", "400 to 575 °C": "no growth of CuAl2, with solid Al2O3 favoured; the co-reactant by itself, from the clean face, goes on depositing its own metal", "600 to 650 °C": "the cycles deposit an excess of the co-reactant's metal, with solid Al2O3 favoured; the co-reactant by itself, from the clean face, goes on depositing its own metal"}}, "one_simulated_cycle": {"about": "Cycle 100 of rev-vdW-DF2's simulation at 225 °C, on each nm². Only the largest amounts are given.", "doses": [{"dose": "Cu(hfac)(vtms)", "gases_given_off_less_taken_up": {"vtms(g)": 0.52, "Cu(hfac)(vtms)(g)": -0.52}, "left_after_its_purge": {"Al*": 12, "F*": 9.7, "O*": 3.6, "Al(hfac)*": 0.52, "AlH(hfac)*": 0.18}, "change_in_solids": {"Al(s)": -1.4, "CuAl2(s)": 0.43, "Cu2Al3(s)": 0.033, "CuAl(s)": 0.021}}, {"dose": "AlH3(N(CH3)3)", "gases_given_off_less_taken_up": {"H2(g)": 3800000, "N(CH3)3(g)": 2500000, "AlH3(N(CH3)3)(g)": -2500000, "AlH3(g)": 1.3, "AlH2(hfac)(g)": 0.52}, "left_after_its_purge": {"Al*": 12, "F*": 9.7, "O*": 3.6, "AlH(hfac)*": 0.18}, "change_in_solids": {"Al(s)": 2500000}}]}, "simulated_window_up_to_400_°C": {"rev-vdW-DF2": "none", "r²SCAN+rVV10": "none", "optB88-vdW": "none", "RPBE": "none", "agreement": "No functional has one.", "rev-vdW-DF2, if every adsorbate crowds every other": "none"}}